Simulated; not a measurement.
{"formula": "BaVAsO6", "space_group": "P312", "property": "relaxed structure and formation energy", "method": {"name": "r²SCAN", "program": "dft", "known_error": "On oxides and halides in our tests, it missed measured formation enthalpies by 0.07 eV per atom and volumes by 1% on average. Its competing phases and elements may have used any of our builds. Put on one zero, their energies agreed within 0.13 meV per atom in nine of ten, but about one magnetic run in fifty ended in another state."}, "notes": ["A learned potential took the relaxation's first steps, and DFT finished it. No distortion of lower symmetry was looked for, except any that an order of spins or orbitals brings, so the crystal may be unstable against one.", "The hull is built from a list of measured and predicted phases of these elements, in the same method. Most of those were relaxed by a learned potential and then loosely by DFT, which in a few left the potential's cell as it was.", "In our tests the cohesive energies of 22 transition metals missed by 0.4 eV per atom on average, and a compound carries its elements' errors in proportion.", "The formation energy is relative to bcc Ba, bcc V, black As (not its usual form) and O₂ molecules.", "The gap in r²SCAN is typically 20 to 30% too narrow, by our tests."], "structure": {"cell": {"a": 4.983, "c": 5.75}, "sites": [["Ba", "1a", 0, 0, 0], ["V", "1d", "1/3", "2/3", 0.5], ["As", "1f", "2/3", "1/3", 0.5], ["O", "6l", 0.3991, 0.0058, 0.6829]], "relaxed_in": "r²SCAN", "before_relaxation": {"source": "a calculated one from the Alexandria database", "space_group": "P312", "cell": {"a": 5.073, "c": 5.798}, "sites": [["Ba", "1a", 0, 0, 0], ["V", "1d", "1/3", "2/3", 0.5], ["As", "1f", "2/3", "1/3", 0.5], ["O", "6l", 0.3993, 0.0055, 0.6846]]}}, "values": {"formation_energy_eV_per_atom": -2.31, "energy_above_hull_meV_per_atom": 83, "cohesive_energy_eV_per_atom": 5.27, "band_gap_eV": 1.77, "gap_is_direct": true, "least_direct_gap_eV": 1.77, "density_g_per_cm3": 4.82, "volume_Å3_per_atom": 13.74, "magnetic_order": "none", "dimensions_of_bonding": 3, "is_polar": false, "nearest_neighbours_Å": {"As–O": 1.84, "V–O": 1.87, "Ba–O": 2.69}, "neighbours": {"Ba": "6 O at 2.69 Å [BaO₆ octahedron, angles 79 to 102°; 6 more O at 3.52 Å]", "V": "6 O at 1.87 Å [VO₆ octahedron, angles 77 to 102°]", "As": "6 O at 1.84 Å [AsO₆ octahedron, angles 79 to 102°]", "O": "1 As at 1.84 Å, 1 V at 1.87 Å (As–O–V 102°) and 1 Ba at 2.69 Å"}, "lowest_mixture_of_other_formulas": [{"formula": "BaAs2O6", "space_group": "P6_3/mcm", "share_of_atoms": 0.5, "formation_energy_eV_per_atom": -1.915, "structure_is_by_analogy": true}, {"formula": "BaV2O6", "space_group": "C222", "share_of_atoms": 0.5, "formation_energy_eV_per_atom": -2.843, "structure_is_from": "the Materials Project"}], "energy_above_that_mixture_meV_per_atom": 69}, "notes_on_the_results": {"notes": ["Through its 6 O, Ba shares corners with 6 V and 6 As. Through its 6 O, V shares edges with 3 As, and corners with 6 Ba. Through its 6 O, As shares edges with 3 V, and corners with 6 Ba.", "The crystal lies 83 meV per atom above another structure of this formula, one from the Materials Project in space group P2_1/c. That structure has a formation energy of −2.393 eV per atom and 14.5 Å³ per atom, and is listed with 36 atoms in its primitive cell. On its own mesh of k-points, that structure's gap is 3.0 eV in r²SCAN. The Materials Project or the COD lists a sample in that space group.", "No moments survive from a start with parallel spins.", "The band gap is direct, at Γ."]}, "run_times": {"relaxation_and_ground_state": ["The learned potential PET-OMat, first guess at the structure, which DFT may not use (9 atoms): 9 s on 4 vCPUs (AMD EPYC).", "r²SCAN single point, 2 runs (9 atoms): 18 s (448 k-points) and 27 s (81 k-points, spin-polarised) on 4 vCPUs (Intel Xeon).", "r²SCAN relaxation (9 atoms, 81 k-points, 6 steps): 20 s on 4 vCPUs (Intel Xeon).", "r²SCAN single point with band energies, 2 runs (9 atoms, 81 k-points): 11 s (bands at 3 k-points) and 23 s (bands at 87 k-points) on 4 vCPUs (Intel Xeon).", "Together these used 7.2 vCPU-minutes."]}}